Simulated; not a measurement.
{"formula": "CoPtP", "space_group": "F-43m", "property": "optical response and colour of a metal", "method": {"name": "r²SCAN", "program": "dft", "known_error": "In our tests on 21 metals, its reflectance near 633 nm missed the measured one by 4 percentage points in the median, but by 19 to 28 in copper, TiN and AuAl₂, and in an earlier test by 38 in VN."}, "notes": ["The spectrum is that of independent particles, without local fields or spin–orbit coupling. The free electrons' damping isn't calculated, but taken as 0.1 eV. The transitions between bands are smeared by 0.1 eV, and their lifetimes, which would smooth peaks and dips, are left out.", "A reflectance is a flat surface's at normal incidence, and the colour is that of its mirror reflection in daylight. They and ε are means over polarisations. The film is free-standing and has that mean ε, and the sunlight is AM1.5G. The sphere is far smaller than the wavelength, and a value for a range is a mean over photon energy.", "These are the figures of the magnetic order that is given, and can change much with that order. The plasma energy and colour can be far off if the moments are false. Its magnetic order, with its orbitals, has less symmetry than the structure, and so adds to any difference between polarisations. Domains, or warmth, would average that part out.", "The lowest plasmon is taken as the first energy at which ε₁ rises through zero with an ε₂ under 2, or under 5 if that zero is sharp. The strongest peak of energy loss can lie far higher. Over 8 eV ε₁ often grazes zero, so the plasmon can be many eV wide, and another zero could have counted. Its energy hasn't been tested against measurement.", "The remaining notes are on the crystal's structure and ground state.", "r²SCAN puts the magnetic metals Cr, Fe and Co too low in energy beside many of their compounds, so one that has been made can seem unstable, most of all where that element is among its competing phases.", "r²SCAN can give a metal moments that are too large, or that the real one lacks, and can choose the wrong order."], "caution": "The crystal's structure or ground state is in some doubt; see the notes after the results.", "values": {"unscreened_plasma_energy_of_free_electrons_eV": 4.91, "polarisation_of_plasmon_and_onset": "in the direction in which the crystal conducts best", "lowest_plasmon_eV": 22.14, "interband_onset_eV": null, "reflectance_percent": {"450 nm": 53, "550 nm": 56, "633 nm": 56, "650 nm": 57}, "permittivity_at_633_nm": {"ε1": -0.39, "ε2": 23}, "interband_ε2": {"0.5 eV": 31, "0.75 eV": 19, "1 eV": 20, "1.25 eV": 21, "1.5 eV": 26, "2 eV": 22, "3 eV": 13, "5 eV": 7.5}, "plasmonic_quality_−ε1/ε2_at_633_nm": 0.02, "colour_CIELAB": {"L*": 79, "a*": 0, "b*": 3, "C*": 3}, "sunlight_absorbed_by_an_opaque_piece_percent": 43, "daylight_through_a_10_nm_film_percent": 22, "width_of_hyperbolic_range_eV": null, "absorption_of_a_small_sphere_in_water_um2_per_um3": {"400 to 700 nm": 15, "700 to 1350 nm": 5.2}, "mean_interband_ε2_from_800_to_2500_nm": 22}, "structure": {"cell": {"a": 5.448}, "sites": [["Co", "4a", 0, 0, 0], ["Pt", "4b", 0.5, 0.5, 0.5], ["P", "4c", 0.25, 0.25, 0.25]], "relaxed_in": "r²SCAN", "starting_structure": "a calculated one from the Alexandria database"}, "ground_state": {"method": "r²SCAN", "program": "dft", "energy_above_hull_meV_per_atom": 64, "magnetic_order": "antiferromagnetic"}, "notes_on_the_results": {"notes": ["The free electrons' plasma energy is 4.91 eV (5.2 at 15° from b, 5.2 at 15° from a and 4.2 along c). The plasmon is given for light polarised in the direction in which the crystal conducts best. That polarisation's ε₁ first rises through zero at 1.13 eV, but with an ε₂ of 21 that is too damped to count as a plasmon. The lowest zero that is sharp, or has little loss, is the plasmon at 22.14 eV.", "Up to 8 eV, the mean ε₂ of the transitions between bands has local peaks of 30 at 1.6 eV and 8.4 at 5.5 eV. For light polarised in the direction in which the crystal conducts best, the ε₂ of the transitions between bands is already over 1 at 0.3 eV, the lowest energy that is looked at, so no onset is given. A clear window, in which it stays under 1 just above the plasmon, is looked for only where the plasmon lies under 5 eV.", "At 633 nm, by axis, ε is −1.2 + 20i along a, −1.2 + 20i along b and 1.2 + 28i along c. Depending on the polarisation, the reflectance runs from 55 to 58%, a contrast of 3 points.", "Between 0.5 and 5 eV, a small sphere of it in water absorbs with its most prominent peak at 4.20 eV, where its cross-section for each volume is 62 μm² per μm³ and ε is −1.3 + 6.4i for the polarisation that absorbs most. The sphere's plasmon needs ε₁ near −3.5 and a small ε₂.", "From 6.16 eV to 6.68 eV, ε₁ is negative for one polarisation and positive for another, and that is the widest of several such stretches. But to count as hyperbolic it has to be larger in size than ε₂ in both, and no such range is 0.05 eV wide. Within that stretch it comes nearest at 6.54 eV, where ε is −0.13 + 6.5i along c and 0.14 + 7.0i along b.", "The order of its spins splits polarisations that the structure makes alike, so its contrast between polarisations and any hyperbolic range may owe something to that order, and aren't given as values.", "The remaining notes are on the crystal's structure and ground state.", "Another structure of this formula, one built by analogy with a form of CoPdP, in space group P4/nmm, lies 14 meV per atom below the crystal."]}, "run_times": {"this_property": ["r²SCAN single point with independent-particle optics (6 atoms, 3,456 k-points, 88 bands, k·p interpolation between the k-points, spin-polarised): 45 s on 16 vCPUs (AMD EPYC)."]}}